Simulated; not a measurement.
{"formula": "C7H2Br2FN", "space_group": "P2_1/c", "property": "spin–orbit splittings at the band edges", "method": {"name": "r²SCAN with spin–orbit coupling", "program": "dft", "known_error": "In our tests on 11 semiconductors with no atom heavier than tellurium, r²SCAN's split-off energies were typically 5% under the measured ones (in Carrier and Wei, arXiv:cond-mat/0403409), while its gaps are usually too narrow, and its spin splittings have had only one test against measurement (Sakano et al., arXiv:1205.3005)."}, "notes": ["The bands, and so the gap, were made self-consistent with spin–orbit coupling, with no atom moved.", "The crystal has an inversion, which with time reversal keeps every level twofold, so no band's spins are split.", "The remaining notes are on the crystal's structure and ground state.", "In a crystal of molecules, the gap in r²SCAN+rVV10 was typically 35 to 45% narrower than by G₀W₀ in our tests."], "structure": {"cell": {"a": 3.919, "b": 17.609, "c": 10.813, "beta": 91.57}, "sites": [["C", "4e", 0.0765, 0.1935, 0.215], ["C", "4e", 0.0937, 0.0577, 0.2477], ["C", "4e", 0.0965, 0.5467, 0.3607], ["C", "4e", 0.1116, 0.684, 0.3942], ["C", "4e", 0.1837, 0.1312, 0.2875], ["C", "4e", 0.1925, 0.6103, 0.4285], ["C", "4e", 0.3817, 0.1426, 0.3974], ["H", "4e", 0.1725, 0.0094, 0.8912], ["H", "4e", 0.1964, 0.7321, 0.4496], ["N", "4e", 0.45, 0.6527, 0.0145], ["Br", "4e", 0.1953, 0.2081, 0.7669], ["Br", "4e", 0.2333, 0.5267, 0.8421], ["F", "4e", 0.3768, 0.5993, 0.5336]], "relaxed_in": "r²SCAN+rVV10", "starting_structure": "a measured one from the Crystallography Open Database"}, "values": {"r²SCAN_gap_without_the_coupling_eV": 3.41, "r²SCAN_gap_with_the_coupling_eV": 3.39, "valence_top_at": "Γ", "conduction_bottom_at": "Γ", "valence_spin_splitting_meV": 0, "valence_spin_splitting_coefficient_α_eV_Å": 0, "conduction_spin_splitting_meV": 0, "conduction_spin_splitting_coefficient_α_eV_Å": 0}, "ground_state": {"method": "r²SCAN+rVV10", "program": "dft", "energy_above_hull_meV_per_atom": 340, "magnetic_order": "none"}, "notes_on_the_results": {"notes": ["Without the coupling, neither edge is a threefold level that lies clear of the other bands, so no split-off energy is given.", "The remaining notes are on the crystal's structure and ground state.", "Its volume ends 5% smaller than in the measured structure from which it began. The calculation leaves out thermal and zero-point expansion."]}, "run_times": {"this_property": ["r²SCAN single point, 2 runs (52 atoms): 18 s (12 k-points) and 32 s (60 k-points) on 16 vCPUs (Intel Xeon).", "r²SCAN single point with band energies, 2 runs (52 atoms, 12 k-points): 18 s (bands at 5 k-points) and 25 s (bands at 39 k-points) on 16 vCPUs (Intel Xeon).", "r²SCAN+SOC single point with band energies (52 atoms, 12 k-points, with a search for the band edges over many further k-points): 68 s on 16 vCPUs (Intel Xeon).", "Together these used 43 vCPU-minutes."]}}